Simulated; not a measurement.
{"formula": "Ba4SrO5", "space_group": "I4/m", "property": "large polarons", "method": {"name": "r²SCAN, by Fröhlich's model and Feynman's solution of it, from the band masses, the Born charges and the vibrations at Γ", "program": "dft", "known_error": "In our tests on six simple semiconductors and halides, the electrons' coupling lay within 20% of the value that follows from measurements in five (listed by Devreese, arXiv:cond-mat/0004497) and was half of it in CuCl (whose measured phonon we took from memory), and holes, edges of d or f bands and compounds of Pb, Bi or Po weren't tested."}, "notes": ["Masses are in electron masses, at the polar phonons' energy from each band edge, and α is the Fröhlich coupling. The model leaves out short-range forces, which can trap a carrier whatever its α.", "Here k is in the reciprocal vectors of the cell that is given.", "The remaining notes are on the crystal's structure and ground state.", "The gap in r²SCAN is typically 20 to 30% too narrow, by our tests."], "caution": "Some of these results are doubtful; see the notes after them.", "structure": {"cell": {"a": 8.648, "c": 5.472}, "sites": [["Ba", "8h", 0.2024, 0.3985, 0], ["Sr", "2a", 0, 0, 0], ["O", "2b", 0, 0, 0.5], ["O", "8h", 0.0953, 0.7137, 0]], "relaxed_in": "r²SCAN", "starting_structure": "a calculated one from the Alexandria database"}, "values": {"electron_frohlich_coupling": null, "electron_polaron_binding_meV": null, "electron_polaron_mass_m_e": null, "hole_frohlich_coupling": 5.09, "hole_polaron_binding_meV": 273, "hole_polaron_mass_m_e": null, "mean_longitudinal_polar_phonon_meV": 50}, "ground_state": {"method": "r²SCAN", "program": "dft", "energy_above_hull_meV_per_atom": 15, "magnetic_order": "none"}, "notes_on_the_results": {"notes": ["ε∞ is 3.83 and ε₀ is 51.5, and 1/ε∞ − 1/ε₀, as a mean over directions, is 0.241. The longitudinal polar modes that screen most lie at about 52 meV.", "Electrons, at the zone-boundary point k = (1, 0, 0): the conductivity mass is 0.52, and α uses ⟨√m⟩² = 0.56. Summed over the polar modes, α is 3.02, and with a mean phonon of 49 meV the length √(ħ/2mω) is 11.7 Å. The polaron is bound by 156 meV, and its mass is 1.1. By direction and band, the masses run from about 0.40 to 1.3 or more, so one mass stands for them only roughly. None of these numbers for the electrons counts as a value, since in r²SCAN another valley at the zone-boundary point k = (0.5, 0.5, 0), or a flat stretch of the band, lies within 0.05 eV of their edge, and the model leaves that out.", "Holes, at the zone-boundary point k = (1, 0, 0): the conductivity mass is 1.0, and α uses ⟨√m⟩² = 1.6. Summed over the polar modes, α is 5.09, and with a mean phonon of 50 meV the length √(ħ/2mω) is 6.9 Å. The polaron is bound by 273 meV, and its mass is 28. With the band's anisotropy, the coupling is taken to add to the polaron's mass as α = 7.83 would in a round band. By direction and band, the masses run from about 0.39 to 5.9 or more, so one mass stands for them only roughly. The polaron's mass counts as no value, since at so strong a coupling it rises steeply with any error in α, and the carrier may trap itself."]}, "run_times": {"this_property": ["r²SCAN DFPT Γ-point phonons, permittivity and Born charges with their ground state (10 atoms, 96 k-points, further k-points of its own for the field's response): 28 s on 16 vCPUs (AMD EPYC).", "r²SCAN single point with band energies, 3 runs (10 atoms, 45 k-points): from 4 s (bands at 6 k-points) to 8 s (bands at 49 k-points) on 4 vCPUs (AMD EPYC), summing to 17 s.", "Together these used 8.6 vCPU-minutes."]}}